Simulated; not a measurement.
{"formula": "Zn5Al4", "space_group": "I4/mmm", "property": "electric field gradients and quadrupole couplings", "method": {"name": "r²SCAN", "program": "dft", "known_error": "In our tests on 74 crystals, 83 quadrupole couplings of various elements lay typically 10% from the measured ones, and within 25% four times in five, though small ones can be far off."}, "notes": ["The gradients are for atoms at rest. Vzz is the tensor's principal value of largest size. A coupling is the size of eQVzz/h, for the isotope's tabulated quadrupole moment Q (Stone, IAEA, INDC(NDS)-0833, 2021). A site's number counts its element's sites in the structure's order."], "caution": "Some of these results are doubtful; see the notes after them.", "values": {"sites": {"Zn1": {"Vzz_1e21_V_per_m2": 1.15, "asymmetry": 0.0, "isotope": "67Zn", "quadrupole_coupling_size_MHz": 3.4, "highest_NQR_line_MHz": 1.02}, "Zn2": {"Vzz_1e21_V_per_m2": 0.75, "asymmetry": 0.92, "isotope": "67Zn", "quadrupole_coupling_size_MHz": 2.22, "highest_NQR_line_MHz": 0.596}, "Al": {"Vzz_1e21_V_per_m2": 0.21, "asymmetry": 0.13, "Vzz_axis": "at right angles to c (towards a neighbouring Zn)", "isotope": "27Al", "quadrupole_coupling_size_MHz": 0.727, "highest_NQR_line_MHz": 0.217}}}, "structure": {"cell": {"a": 8.326, "c": 3.94}, "sites": [["Zn", "2a", 0, 0, 0], ["Zn", "8h", 0.3346, 0.3346, 0], ["Al", "8i", 0.328, 0, 0]], "relaxed_in": "r²SCAN", "starting_structure": "a calculated one from the Alexandria database"}, "ground_state": {"method": "r²SCAN", "program": "dft", "energy_above_hull_meV_per_atom": 40, "magnetic_order": "none"}, "notes_on_the_results": {"notes": ["At Al, a coarser mesh of k-points changes the gradient by 11%.", "Among the atoms of Al, Vzz lies along 2 different directions.", "By Löwdin's projections, Al's p orbital along the axis of Vzz holds 0.93 electrons, and the two across it 0.90 each on average. These counts move charge from anions to cations, so they compare only between sites with like neighbours, and to about 0.03 electron. In our tests an imbalance of under 0.2 electron followed the gradient poorly.", "At Zn1 and Zn2, a coarser mesh of k-points may change the gradient by up to a quarter, or by 0.04 × 10²¹ V/m² where it is small.", "Where the asymmetry is near 1, Vzz's sign and axis say little."]}, "run_times": {"this_property": ["r²SCAN single point with electric field gradients (9 atoms, 3,000 k-points): 11 s on 16 vCPUs (AMD EPYC).", "r²SCAN single point with electric field gradients (9 atoms, 1,440 k-points): 22 s on 4 vCPUs (AMD EPYC).", "r²SCAN single point (9 atoms, 648 k-points): 16 s on 4 vCPUs (AMD EPYC).", "Together these used 5.5 vCPU-minutes."]}}